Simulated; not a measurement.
{"material": "amorphous Si₃N₄", "defect": "Cr in place of Si", "method": "These results are calculated by density functional theory, in the hybrid HSE06 unless a key names another functional. The film is modelled by 6 periodic cells, with no surface, which were chosen from 32 for a low energy, a wide gap and few dangling bonds. First learned NEP potentials quenched them from the melt at about 20 K/ps and a chosen density, with springs against gas molecules, and the learned PET-MAD-S 1.6 annealed those. r²SCAN then aged each by keeping whichever of over 100 local disturbances lowered it, and r²SCAN+rVV10 relaxed it to zero stress. Plain r²SCAN then relaxed its atoms once more. Each site is a random Si atom of a cell. The film only relaxes about the defect, and isn't melted or annealed with it, so an impurity that was there during growth may be bonded otherwise. Our plane-wave PAW DFT code relaxed each charge at fixed volume and spin, first in r²SCAN (500 eV) from distorted starts and from the neighbouring charges' structures, and then in HSE06 (450 eV) from the best of those, and at some sites also from the bond that two holes make in the cell with nothing added, at Γ. Spin–orbit coupling and zero-point motion are left out. Charged cells have Kumagai and Oba's correction, and vertical levels that of Gake et al., both in our own code, with the film's dielectric constants from perturbation theory in r²SCAN, at Γ in one to three of its cells. A carrier that is trapped away from the defect gets a point charge of its own, even in a neutral cell. Where such a neutral has one pair and no spin, the defect's point charge is shifted by the dipole of the ions' moves. With a distant carrier the correction is rough, and can be off by more than the error stated below.", "known_error": "In our tests, mostly on vacancies, H and main-group guests in oxides and nitrides, a site's thermodynamic level in HSE06 moved by 0.05 eV in VASP at the same structures (root mean square), by 0.2 in a cell four times as large, and by 0.2 with 60% more starts, which moved a mean of six sites by 0.1. Most hardly moved, and a few by 1 eV or more. Those starts moved HSE06's vertical levels by 0.4 eV, and formation energies in both HSE06 and r²SCAN by 0.2, apart from two sites in Si₃N₄. Where we compared them, HSE06's gaps of such cells lay from about 1.5 eV under measured ones (SiO₂ and AlN) to about 1 over (Nb₂O₅), so whether a level near an edge is in a real film's gap isn't settled.", "check_against_measurements": "We found no measured level of an identified defect in an amorphous nitride. In HSE06, eleven vertical levels in amorphous oxides were 0.9 eV from measured absorption, photoemission and detrapping energies (root mean square), which misses our bar of 0.6, though an absorption also has the attraction that these leave out. The error in a change was 1.2 eV, against 2.1 for predicting none. HSE06's thermodynamic levels in two silicate glasses failed against redox potentials in melts: under 80% of pairs were in order, and changes were worse than predicting none. A melt compensates each charge and these cells don't, and the errors follow the defect's charge, by about 1 eV for each unit.", "definitions": "A level is the Fermi level at which two relaxed charges are equal in energy, whatever barrier lies between them. A vertical level keeps the atoms of its first charge, and has no attraction between electron and hole. Each method's edges are its own highest filled and lowest empty levels of the same cell with nothing added. They can be tail states, and they and the film's own traps can lie on the miscoordinated atoms that a fast quench leaves. U is the level at which a charge gains an electron less that at which it loses one. It is given only at sites where every carrier is on or beside the defect, and the spin on the Cr changes in both steps with no bond between anions made or broken, so its mean needn't be the difference of the mean levels. A carrier counts as spread if under about half of it lies in a sphere of 15 atoms' volume. So small a cell can't hold a shallow, hydrogen-like state. A state with no unpaired electron is spin-restricted. Each method has its own state of each charge, which is the lowest that it found before any correction, except that one with a spread carrier has to be 0.7 eV lower to count, and one with a carrier trapped elsewhere 0.5 eV. Charges that weren't tried can be lower, as the film itself can trap further carriers. A bond is any contact within 0.45 Å of the covalent radii's sum that no third atom bridges at over 80°. But two cations, or two anions, that have two N or O neighbours in common count as bonded only if they share a filled orbital near the gap. Formation energies have the Fermi level at the method's own valence edge, and exchange atoms with bcc Cr and Si. They leave out what the glass itself gained, where undoing the defect shows a gain. If the Cr held all the change, its formal valence would be the charge plus 4.", "charges_tried": ["+2", "+1", "0", "−1", "−2"], "sites": 6, "levels": [{"charges": "+2/+1", "above_valence_edge_in_hse06_ev": null, "below_conduction_edge_in_hse06_ev": null, "above_valence_edge_by_site_in_hse06_ev": [null, -0.53, 0.58, -0.1, 0.54, -0.18], "above_valence_edge_where_all_carriers_are_on_or_beside_the_defect_in_hse06_ev": null, "above_valence_edge_in_r2scan_ev": null, "notes_on_hse06": ["At 3 of the 6 sites it lies below the valence edge, so charge +2 is at best metastable.", "At 2 of the 6 sites a carrier lies mainly on the film's atoms beyond the defect's first neighbours at charge +2 and +1, in a trap that the film has anyway or that the defect made.", "At 1 of the 6 sites there is no value, as at charge +2 two holes may do better in the bond that they make in the cell with nothing added, which the search didn't settle.", "At 1 of the 6 sites a carrier lies mainly on the film's atoms beyond the defect's first neighbours at charge +2, in a trap that the film has anyway or that the defect made."]}, {"charges": "+1/0", "above_valence_edge_in_hse06_ev": {"mean": 0.83, "standard_deviation": 0.41, "sites": 6}, "below_conduction_edge_in_hse06_ev": {"mean": 3.38, "standard_deviation": 0.47, "sites": 6}, "above_valence_edge_by_site_in_hse06_ev": [0.91, 0.37, 0.88, 1.29, 1.19, 0.31], "above_valence_edge_where_all_carriers_are_on_or_beside_the_defect_in_hse06_ev": {"mean": 0.85, "standard_deviation": 0.4, "sites": 4}, "above_valence_edge_in_r2scan_ev": {"mean": 0.2, "standard_deviation": 0.31, "sites": 6}, "notes_on_hse06": ["At 2 of the 6 sites a carrier lies mainly on the film's atoms beyond the defect's first neighbours at charge +1, in a trap that the film has anyway or that the defect made."]}, {"charges": "0/−1", "above_valence_edge_in_hse06_ev": {"mean": 1.76, "standard_deviation": 0.54, "sites": 6}, "below_conduction_edge_in_hse06_ev": {"mean": 2.45, "standard_deviation": 0.54, "sites": 6}, "above_valence_edge_by_site_in_hse06_ev": [2.62, 1.4, 1.46, 2.04, 1.15, 1.92], "above_valence_edge_in_r2scan_ev": {"mean": 1.47, "standard_deviation": 0.52, "sites": 6}}, {"charges": "−1/−2", "above_valence_edge_in_hse06_ev": {"mean": 3.29, "standard_deviation": 0.22, "sites": 6}, "below_conduction_edge_in_hse06_ev": {"mean": 0.92, "standard_deviation": 0.35, "sites": 6}, "above_valence_edge_by_site_in_hse06_ev": [3.24, 3.24, 3.47, 2.9, 3.41, 3.49], "above_valence_edge_where_all_carriers_are_on_or_beside_the_defect_in_hse06_ev": {"mean": 3.37, "standard_deviation": 0.12, "sites": 5}, "above_valence_edge_in_r2scan_ev": {"mean": 2.73, "standard_deviation": 0.41, "sites": 6}, "notes_on_hse06": ["At 1 of the 6 sites a carrier lies mainly on the film's atoms beyond the defect's first neighbours at charge −2, in a trap that the film has anyway or that the defect made."]}, {"charges": "+1/−1", "above_valence_edge_in_hse06_ev": {"mean": 1.29, "standard_deviation": 0.34, "sites": 6}, "below_conduction_edge_in_hse06_ev": {"mean": 2.91, "standard_deviation": 0.38, "sites": 6}, "above_valence_edge_by_site_in_hse06_ev": [1.77, 0.89, 1.17, 1.66, 1.17, 1.11], "above_valence_edge_where_all_carriers_are_on_or_beside_the_defect_in_hse06_ev": {"mean": 1.43, "standard_deviation": 0.33, "sites": 4}, "above_valence_edge_in_r2scan_ev": {"mean": 0.84, "standard_deviation": 0.4, "sites": 6}, "notes_on_hse06": ["At 2 of the 6 sites a carrier lies mainly on the film's atoms beyond the defect's first neighbours at charge +1, in a trap that the film has anyway or that the defect made."]}], "vertical_levels": [{"from_charge": "+2", "to_charge": "+1", "above_valence_edge_in_hse06_ev": null, "below_conduction_edge_in_hse06_ev": null, "above_valence_edge_by_site_in_hse06_ev": [null, null, 1.46, 0.69, null, null], "notes_on_hse06": ["At 4 of the 6 sites there is no value, as a carrier lay away from the defect, the orbital nearest the gap wasn't the defect's, the changed state wasn't found on it, a calculation failed, or a relaxed state is in doubt. Any mean leaves such sites out."]}, {"from_charge": "+1", "to_charge": "+2", "above_valence_edge_in_hse06_ev": {"mean": -0.29, "sites": 1}, "below_conduction_edge_in_hse06_ev": {"mean": 4.48, "sites": 1}, "above_valence_edge_by_site_in_hse06_ev": [null, null, -0.29, null, null, null], "notes_on_hse06": ["At 5 of the 6 sites there is no value, as a carrier lay away from the defect, the orbital nearest the gap wasn't the defect's, the changed state wasn't found on it, a calculation failed, or a relaxed state is in doubt. Any mean leaves such sites out.", "At 1 of the 6 sites it lies within the valence band."]}, {"from_charge": "+1", "to_charge": "0", "above_valence_edge_in_hse06_ev": {"mean": 2.21, "standard_deviation": 1.01, "sites": 4}, "below_conduction_edge_in_hse06_ev": {"mean": 1.96, "standard_deviation": 0.98, "sites": 4}, "above_valence_edge_by_site_in_hse06_ev": [1.72, null, 3.02, 3.08, null, 1.02], "notes_on_hse06": ["At 2 of the 6 sites there is no value, as a carrier lay away from the defect, the orbital nearest the gap wasn't the defect's, the changed state wasn't found on it, or a calculation failed. Any mean leaves such sites out."]}, {"from_charge": "0", "to_charge": "+1", "above_valence_edge_in_hse06_ev": {"mean": 0.11, "sites": 1}, "below_conduction_edge_in_hse06_ev": {"mean": 4.33, "sites": 1}, "above_valence_edge_by_site_in_hse06_ev": [0.11, null, null, null, null, null], "notes_on_hse06": ["At 5 of the 6 sites there is no value, as a carrier lay away from the defect, the orbital nearest the gap wasn't the defect's, the changed state wasn't found on it, or a calculation failed. Any mean leaves such sites out."]}, {"from_charge": "0", "to_charge": "−1", "above_valence_edge_in_hse06_ev": {"mean": 2.73, "standard_deviation": 0.53, "sites": 6}, "below_conduction_edge_in_hse06_ev": {"mean": 1.48, "standard_deviation": 0.55, "sites": 6}, "above_valence_edge_by_site_in_hse06_ev": [3.56, 2.3, 2.41, 3.0, 2.17, 2.94]}, {"from_charge": "−1", "to_charge": "0", "above_valence_edge_in_hse06_ev": {"mean": 0.84, "standard_deviation": 0.51, "sites": 6}, "below_conduction_edge_in_hse06_ev": {"mean": 3.37, "standard_deviation": 0.51, "sites": 6}, "above_valence_edge_by_site_in_hse06_ev": [1.66, 0.5, 0.59, 1.1, 0.25, 0.94]}, {"from_charge": "−1", "to_charge": "−2", "above_valence_edge_in_hse06_ev": {"mean": 4.48, "standard_deviation": 0.28, "sites": 5}, "below_conduction_edge_in_hse06_ev": {"mean": -0.25, "standard_deviation": 0.25, "sites": 5}, "above_valence_edge_by_site_in_hse06_ev": [4.98, 4.4, 4.27, null, 4.38, 4.36], "notes_on_hse06": ["At 4 of the 6 sites it lies within the conduction band.", "At 1 of the 6 sites there is no value, as a carrier lay away from the defect, the orbital nearest the gap wasn't the defect's, the changed state wasn't found on it, or a calculation failed. Any mean leaves such sites out."]}, {"from_charge": "−2", "to_charge": "−1", "above_valence_edge_in_hse06_ev": {"mean": 2.27, "standard_deviation": 0.36, "sites": 5}, "below_conduction_edge_in_hse06_ev": {"mean": 1.95, "standard_deviation": 0.52, "sites": 5}, "above_valence_edge_by_site_in_hse06_ev": [1.67, 2.31, 2.62, null, 2.44, 2.32], "notes_on_hse06": ["At 1 of the 6 sites there is no value, as a carrier lay away from the defect, the orbital nearest the gap wasn't the defect's, the changed state wasn't found on it, or a calculation failed. Any mean leaves such sites out."]}], "u_by_charge_in_hse06_ev": {"0": {"mean": 1.66, "standard_deviation": 0.07, "sites": 2}, "−1": {"mean": 1.66, "standard_deviation": 0.63, "sites": 5}}, "states_in_hse06": [{"charge": "+2", "sites_by_where_its_carriers_lie": null, "sites_where_it_is_the_lowest_of_the_charges_tried_somewhere_in_the_gap": 2, "sites_where_the_lowest_charge_is_unknown_as_one_has_no_energy": 1, "sites_by_unpaired_electrons": null, "sites_by_element_with_most_spin": null, "sites_with_a_new_bond_between_anions": null, "spin_on_the_added_Cr_where_the_state_has_unpaired_electrons": null, "bonds_of_the_added_Cr": null, "formation_energy_in_r2scan_ev": null}, {"charge": "+1", "sites_by_where_its_carriers_lie": {"on or beside the defect": 4, "some trapped elsewhere in the film": 2}, "sites_where_it_is_the_lowest_of_the_charges_tried_somewhere_in_the_gap": 5, "sites_where_the_lowest_charge_is_unknown_as_one_has_no_energy": 1, "sites_by_unpaired_electrons": {"3": 4, "1": 2}, "sites_by_element_with_most_spin": {"Cr": 6}, "sites_with_a_new_bond_between_anions": {"N–N": 3}, "the_guests_spin_and_bonds_are_of": "the 4 of these sites with no carrier elsewhere", "spin_on_the_added_Cr_where_the_state_has_unpaired_electrons": {"mean": 2.01, "standard_deviation": 0.98, "sites": 4}, "bonds_of_the_added_Cr": {"N": {"mean_number": 4.2, "mean_length_angstrom": 1.87}}, "formation_energy_in_r2scan_ev": {"mean": 2.02, "standard_deviation": 0.5, "sites": 6}}, {"charge": "0", "sites_by_where_its_carriers_lie": {"on or beside the defect": 6}, "sites_where_it_is_the_lowest_of_the_charges_tried_somewhere_in_the_gap": 4, "sites_where_the_lowest_charge_is_unknown_as_one_has_no_energy": 1, "sites_by_unpaired_electrons": {"2": 6}, "sites_by_element_with_most_spin": {"Cr": 6}, "spin_on_the_added_Cr_where_the_state_has_unpaired_electrons": {"mean": 1.99, "standard_deviation": 0.09, "sites": 6}, "bonds_of_the_added_Cr": {"N": {"mean_number": 4.3, "mean_length_angstrom": 1.88}}, "formation_energy_in_r2scan_ev": {"mean": 2.22, "standard_deviation": 0.52, "sites": 6}}, {"charge": "−1", "sites_by_where_its_carriers_lie": {"on or beside the defect": 6}, "sites_where_it_is_the_lowest_of_the_charges_tried_somewhere_in_the_gap": 5, "sites_where_the_lowest_charge_is_unknown_as_one_has_no_energy": 1, "sites_by_unpaired_electrons": {"3": 6}, "sites_by_element_with_most_spin": {"Cr": 6}, "spin_on_the_added_Cr_where_the_state_has_unpaired_electrons": {"mean": 2.77, "standard_deviation": 0.03, "sites": 6}, "bonds_of_the_added_Cr": {"N": {"mean_number": 4.5, "mean_length_angstrom": 1.97}}, "formation_energy_in_r2scan_ev": {"mean": 3.69, "standard_deviation": 0.98, "sites": 6}}, {"charge": "−2", "sites_by_where_its_carriers_lie": {"on or beside the defect": 5, "some trapped elsewhere in the film": 1}, "sites_where_it_is_the_lowest_of_the_charges_tried_somewhere_in_the_gap": 5, "sites_where_the_lowest_charge_is_unknown_as_one_has_no_energy": 1, "sites_by_unpaired_electrons": {"4": 6}, "sites_by_element_with_most_spin": {"Cr": 6}, "the_guests_spin_and_bonds_are_of": "the 5 of these sites with no carrier elsewhere", "spin_on_the_added_Cr_where_the_state_has_unpaired_electrons": {"mean": 3.59, "standard_deviation": 0.06, "sites": 5}, "bonds_of_the_added_Cr": {"N": {"mean_number": 4.0, "mean_length_angstrom": 2.05}}, "formation_energy_in_r2scan_ev": {"mean": 6.42, "standard_deviation": 0.79, "sites": 6}}], "film": {"cells": 6, "atoms_in_a_cell": {"N": 64, "Si": 48}, "atoms_of_all_its_cells_by_number_of_bonds_in_r2scan": {"N": {"2": 9, "3": 355, "4": 20}, "Si": {"4": 277, "5": 11}}, "density_in_r2scan_rvv10_g_per_cm3": 3.07, "static_dielectric_constant_in_r2scan": 8.51, "electronic_dielectric_constant_in_r2scan": 4.21, "gap_in_hse06_ev": 4.21, "gap_in_r2scan_ev": 3.29, "cells_found_to_trap_one_hole_stably_with_nothing_added_in_hse06": "6 of 6", "level_of_that_hole_above_valence_edge_in_hse06_ev": {"mean": 0.37, "standard_deviation": 0.08, "sites": 6}, "cells_found_to_trap_one_electron_stably_with_nothing_added_in_hse06": "6 of 6", "level_of_that_electron_above_valence_edge_in_hse06_ev": {"mean": 3.05, "standard_deviation": 0.23, "sites": 6}}, "run_times": ["a batch of r²SCAN relaxations in our DFT code, 138 runs (112 atoms): 10 to 616 s each on 16 vCPUs (AMD EPYC, Intel Xeon).", "a batch of HSE06 relaxations in our DFT code, 47 runs (112 atoms): 22 to 658 s each on 16 vCPUs (AMD EPYC, Intel Xeon).", "a batch of HSE06 single points in our DFT code, 6 runs (112 atoms): 192 to 469 s each on 16 vCPUs (AMD EPYC).", "a further r²SCAN relaxation in our DFT code, 8 runs (112 atoms): 252 to 367 s each on 4 vCPUs (Intel Xeon).", "a further r²SCAN relaxation in our DFT code, 4 runs (112 atoms): 60 to 137 s each on 8 vCPUs (Intel Xeon).", "a further HSE06 relaxation in our DFT code, 8 runs (112 atoms): 187 to 662 s each on 8 vCPUs (Intel Xeon).", "a further HSE06 relaxation in our DFT code, 4 runs (112 atoms): 69 to 115 s each on 16 vCPUs (Intel Xeon).", "a further HSE06 single point in our DFT code, 3 runs (112 atoms): 208 to 278 s each on 8 vCPUs (Intel Xeon).", "a further r²SCAN relaxation in our DFT code, 2 runs (112 atoms): 94 to 102 s each on 5 vCPUs (Intel Xeon).", "a further r²SCAN relaxation in our DFT code (112 atoms): 87 s on 6 vCPUs (Intel Xeon)."]}